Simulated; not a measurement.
{"material": "amorphous Dy₀.₉Ta₀.₁O₀.₉₇N₀.₄₂ on GaN", "family": "amorphous insulators on GaN and silicon carbide", "design": {"channel": "GaN", "host": "Dy", "guest": "Ta", "share": 0.1, "nitrogen": 0.3}, "what": "one cell of amorphous Dy₀.₉Ta₀.₁O₀.₉₇N₀.₄₂", "formula": "Dy37Ta4N17O40", "method": "Quenched from the melt with the learned potential PET-MAD, which also gave the vibrations, and relaxed with its cell in r²SCAN (our DFT code). The gap with vibrations is from one snapshot, so its difference from the gap at rest is noisy. A gap is at Γ. It passes over one filled level for every 20 anions, and up to as many empty ones that are spread over fewer than ten atoms. The optical permittivity is from r²SCAN in VASP.", "check_against_measurements": {"summary": "Barriers for holes were compared with 18 photoemission values from three groups, mostly of simple oxides on GaN. A change of insulator within one group's values was 0.63 eV off, against 1.03 eV for predicting no change, but among the metal oxides alone it was hardly better than predicting no change. Barriers for electrons failed the same check (1.6 eV off, no better than no change), and oxynitrides, the interface's own dipole and the other properties are unchecked.", "properties": {"barrier for holes": {"bar": "missed, with an error in a change of 0.63 eV, where 0.5 was allowed and predicting no change gives 1.03", "least_change_taken_as_resolved": "0.65 eV"}}, "failed": {"barrier for electrons": "an error in a change of 1.63 eV, against a bar of 0.50 and 1.60 for predicting no change"}}, "known_limit": "Against 12 measured cases on GaN and SiC, ten of this method's conduction edges were within about 0.8 eV, as often high as low. MgO's was about 3 eV too low, and that of an oxide of Al and Ti 1.5 eV too high. So a change in the barrier for electrons between insulators was no better than predicting none. Where our DFT code holds a lanthanide's 4f shell in the core, it uses pslibrary's PAW files with an added f projector. That projector was set by agreement with VASP, so a repeat in VASP isn't wholly independent.", "caveats": ["The learned potential treated Dy as Y. DFT has Dy with its 4f shell in the core, so the edges leave out any 4f levels.", "By our own rule, a cell is partly crystallised if its cations' strongest Bragg peak is over half a perfect crystal's. Glassy ones have 0.15 to 0.4 of it, and some lie between.", "The hybrid's gaps of these glasses can miss those of real films by about 2 eV either way. Silica's is 9.9 eV against a measured 8.9 (Afanas'ev and Stesmans, 2000), and MgO's barriers on GaN are 2.3 eV for holes and 0.1 for electrons, against a measured 1.2 and 2.8 (Supardan and colleagues, 2019)."], "quench_ps": 13.8, "partly_crystallised": false, "density_g_cm3": 8.122, "optical_permittivity_zz": 4.427, "gap_ev": {"r2scan": 2.545, "hse06": 3.299, "dielectric_dependent_pbe0": 3.846, "dielectric_dependent_pbe0_with_vibrations": 3.658}, "cations": {"Dy": {"anions_around": 5.784, "median_bond_angstrom": 2.297}, "Ta": {"anions_around": 4.75, "median_bond_angstrom": 1.936}}, "largest_force_left_ev_angstrom": 0.043, "structure_from_learned_potential": {"lattice_angstrom": [[11.621, 0.0, 0.0], [0.0, 11.621, 0.0], [0.0, 0.0, 11.621]], "sites_fractional": [["Dy", 0.4968, 0.2465, 0.7709], ["Dy", 0.6463, 0.9518, 0.7385], ["Dy", 0.3056, 0.5064, 0.8038], ["Dy", 0.5113, 0.4483, 0.0186], ["Dy", 0.5838, 0.8846, 0.0655], ["O", 0.2075, 0.7811, 0.9719], ["N", 0.3471, 0.1237, 0.3453], ["Dy", 0.8644, 0.1864, 0.7421], ["O", 0.1693, 0.0243, 0.8743], ["O", 0.0564, 0.1588, 0.7076], ["N", 0.2889, 0.8824, 0.1924], ["N", 0.9827, 0.7464, 0.2895], ["O", 0.9774, 0.8337, 0.8457], ["Dy", 0.4567, 0.3274, 0.3338], ["O", 0.2177, 0.8576, 0.6836], ["O", 0.6939, 0.7865, 0.8373], ["O", 0.0591, 0.3107, 0.035], ["O", 0.5446, 0.0024, 0.404], ["Dy", 0.1254, 0.2116, 0.8886], ["N", 0.5113, 0.0538, 0.1662], ["Dy", 0.3315, 0.968, 0.784], ["O", 0.0727, 0.1494, 0.2719], ["Dy", 0.7029, 0.1987, 0.9889], ["N", 0.8437, 0.9925, 0.7361], ["Dy", 0.6732, 0.2691, 0.5368], ["O", 0.7047, 0.6276, 0.3442], ["Dy", 0.9042, 0.4319, 0.988], ["Dy", 0.7286, 0.4559, 0.771], ["N", 0.261, 0.1473, 0.0824], ["O", 0.5172, 0.8273, 0.261], ["O", 0.7819, 0.0736, 0.1343], ["O", 0.6937, 0.2704, 0.7997], ["N", 0.2607, 0.347, 0.2621], ["Ta", 0.2273, 0.1867, 0.2481], ["N", 0.3329, 0.5202, 0.9974], ["Dy", 0.8744, 0.8932, 0.2102], ["Dy", 0.053, 0.9667, 0.7315], ["Ta", 0.4031, 0.9564, 0.2893], ["O", 0.8339, 0.1787, 0.5531], ["O", 0.4728, 0.2993, 0.5237], ["Dy", 0.8467, 0.9575, 0.9423], ["O", 0.5268, 0.6857, 0.0714], ["O", 0.6786, 0.4833, 0.9483], ["Ta", 0.0012, 0.6031, 0.2064], ["Dy", 0.3272, 0.6957, 0.0806], ["Dy", 0.032, 0.4632, 0.6856], ["Dy", 0.0573, 0.6814, 0.913], ["Dy", 0.4395, 0.0828, 0.5402], ["O", 0.9998, 0.8701, 0.5738], ["N", 0.8094, 0.3154, 0.1091], ["Dy", 0.1745, 0.7875, 0.323], ["O", 0.6745, 0.4501, 0.5913], ["O", 0.3632, 0.6102, 0.6577], ["N", 0.5012, 0.2463, 0.9771], ["O", 0.5585, 0.4523, 0.205], ["O", 0.4188, 0.9772, 0.955], ["Dy", 0.5294, 0.6257, 0.2905], ["Dy", 0.843, 0.758, 0.7227], ["Dy", 0.2043, 0.2507, 0.6275], ["N", 0.7772, 0.9522, 0.362], ["O", 0.2124, 0.6797, 0.4687], ["O", 0.4678, 0.9127, 0.6563], ["O", 0.9973, 0.977, 0.086], ["O", 0.9029, 0.3778, 0.7929], ["Dy", 0.8722, 0.6427, 0.4333], ["Dy", 0.9469, 0.1763, 0.125], ["Dy", 0.7586, 0.4348, 0.2429], ["Dy", 0.1754, 0.9523, 0.0463], ["O", 0.6548, 0.276, 0.3489], ["N", 0.9563, 0.5029, 0.3243], ["O", 0.9015, 0.1506, 0.9315], ["O", 0.8698, 0.6078, 0.8674], ["N", 0.7628, 0.833, 0.0745], ["N", 0.9366, 0.6202, 0.6105], ["O", 0.0504, 0.5455, 0.0428], ["O", 0.6593, 0.0198, 0.923], ["N", 0.1837, 0.6144, 0.2203], ["Dy", 0.7301, 0.666, 0.99], ["Dy", 0.2104, 0.4978, 0.3897], ["Dy", 0.1069, 0.7181, 0.6151], ["Dy", 0.3722, 0.772, 0.5684], ["N", 0.3437, 0.1374, 0.7012], ["O", 0.5943, 0.1241, 0.6413], ["O", 0.1418, 0.4076, 0.5381], ["O", 0.4867, 0.432, 0.7669], ["N", 0.1913, 0.354, 0.7832], ["O", 0.3286, 0.8945, 0.425], ["Dy", 0.635, 0.8377, 0.427], ["Dy", 0.4921, 0.5066, 0.5718], ["O", 0.1348, 0.6021, 0.7676], ["Dy", 0.1964, 0.435, 0.0963], ["Ta", 0.4226, 0.1162, 0.0425], ["Dy", 0.6727, 0.0945, 0.2845], ["Dy", 0.8574, 0.9886, 0.5312], ["O", 0.5151, 0.6894, 0.479], ["O", 0.8464, 0.5705, 0.1232], ["O", 0.7323, 0.8414, 0.5857], ["O", 0.4082, 0.4988, 0.3944]]}, "structure_after_r2scan": {"lattice_angstrom": [[11.473, -0.155, 0.045], [-0.155, 11.488, 0.168], [0.045, 0.168, 11.816]], "sites_fractional": [["Dy", 0.4993, 0.2441, 0.7725], ["Dy", 0.6469, 0.9492, 0.7402], ["Dy", 0.31, 0.5071, 0.8046], ["Dy", 0.5098, 0.4431, 0.0244], ["Dy", 0.5891, 0.8877, 0.0743], ["O", 0.2142, 0.7852, 0.967], ["N", 0.345, 0.1235, 0.343], ["Dy", 0.8598, 0.1856, 0.7401], ["O", 0.1682, 0.0287, 0.8735], ["O", 0.0537, 0.1644, 0.7077], ["N", 0.2955, 0.8848, 0.1915], ["N", 0.9798, 0.7417, 0.2919], ["O", 0.9785, 0.8342, 0.8459], ["Dy", 0.4536, 0.3261, 0.3345], ["O", 0.2162, 0.8569, 0.6846], ["O", 0.6939, 0.7799, 0.8327], ["O", 0.0536, 0.3148, 0.0344], ["O", 0.5488, 0.0148, 0.4042], ["Dy", 0.1126, 0.2135, 0.8893], ["N", 0.5163, 0.0619, 0.1663], ["Dy", 0.3313, 0.9627, 0.7879], ["O", 0.0662, 0.1417, 0.2726], ["Dy", 0.7016, 0.1938, 0.9879], ["N", 0.846, 0.9909, 0.7366], ["Dy", 0.6746, 0.2722, 0.5336], ["O", 0.7033, 0.6058, 0.3443], ["Dy", 0.8998, 0.4342, 0.9903], ["Dy", 0.7347, 0.4595, 0.7705], ["N", 0.2563, 0.1503, 0.0861], ["O", 0.5261, 0.834, 0.2657], ["O", 0.7799, 0.0639, 0.1273], ["O", 0.6949, 0.271, 0.8034], ["N", 0.2566, 0.3462, 0.2624], ["Ta", 0.2232, 0.1841, 0.2479], ["N", 0.3335, 0.5215, 0.9966], ["Dy", 0.8746, 0.892, 0.2099], ["Dy", 0.0556, 0.97, 0.7302], ["Ta", 0.4062, 0.9617, 0.2891], ["O", 0.8357, 0.1834, 0.5541], ["O", 0.4719, 0.2958, 0.5196], ["Dy", 0.8507, 0.956, 0.9421], ["O", 0.5274, 0.6928, 0.0765], ["O", 0.6751, 0.4807, 0.9449], ["Ta", 0.9977, 0.6016, 0.2071], ["Dy", 0.329, 0.6969, 0.0786], ["Dy", 0.0349, 0.4617, 0.6859], ["Dy", 0.0626, 0.6814, 0.9073], ["Dy", 0.4397, 0.0842, 0.5434], ["O", 0.998, 0.873, 0.5778], ["N", 0.8025, 0.3076, 0.113], ["Dy", 0.1757, 0.7864, 0.3206], ["O", 0.6775, 0.4494, 0.5935], ["O", 0.3658, 0.6071, 0.654], ["N", 0.4999, 0.2465, 0.9737], ["O", 0.5539, 0.4517, 0.2044], ["O", 0.4098, 0.9799, 0.9607], ["Dy", 0.5307, 0.6284, 0.2912], ["Dy", 0.8451, 0.7624, 0.721], ["Dy", 0.2088, 0.2539, 0.635], ["N", 0.7824, 0.9577, 0.3604], ["O", 0.2095, 0.6777, 0.4672], ["O", 0.4672, 0.9119, 0.6556], ["O", 0.9996, 0.9762, 0.0845], ["O", 0.9063, 0.377, 0.7985], ["Dy", 0.8685, 0.6299, 0.434], ["Dy", 0.9461, 0.1731, 0.1234], ["Dy", 0.7534, 0.4306, 0.2435], ["Dy", 0.1793, 0.9532, 0.0435], ["O", 0.6555, 0.2802, 0.35], ["N", 0.9518, 0.497, 0.3239], ["O", 0.9051, 0.1507, 0.9298], ["O", 0.8717, 0.6074, 0.8688], ["N", 0.7663, 0.8272, 0.0752], ["N", 0.932, 0.6165, 0.6123], ["O", 0.0498, 0.55, 0.0445], ["O", 0.6604, 0.0138, 0.9222], ["N", 0.1829, 0.6162, 0.2194], ["Dy", 0.728, 0.666, 0.9863], ["Dy", 0.209, 0.4958, 0.3884], ["Dy", 0.1042, 0.7194, 0.6107], ["Dy", 0.373, 0.7712, 0.5672], ["N", 0.3456, 0.1331, 0.7022], ["O", 0.597, 0.1262, 0.6435], ["O", 0.144, 0.4072, 0.5407], ["O", 0.483, 0.4281, 0.7561], ["N", 0.193, 0.3546, 0.7846], ["O", 0.3317, 0.8917, 0.4224], ["Dy", 0.6324, 0.8506, 0.432], ["Dy", 0.4932, 0.5049, 0.568], ["O", 0.1371, 0.603, 0.7642], ["Dy", 0.1931, 0.4356, 0.0974], ["Ta", 0.4193, 0.1172, 0.0462], ["Dy", 0.6799, 0.103, 0.28], ["Dy", 0.8602, 0.9943, 0.5301], ["O", 0.5174, 0.6904, 0.4767], ["O", 0.8433, 0.5677, 0.1224], ["O", 0.7295, 0.8518, 0.5892], ["O", 0.4069, 0.4982, 0.3932]]}, "run_times": ["r²SCAN and HSE06 on the channel's crystal in our DFT code (4 atoms): 11 s on 16 vCPUs (Intel Xeon).", "melt, quench and vibrations of the glass with PET-MAD, 6 runs (98 atoms): 1,580 to 2,292 s each on 4 vCPUs (AMD EPYC).", "r²SCAN relaxation of the glass in our DFT code, 6 runs (98 atoms): 202 to 659 s each on 16 vCPUs (AMD EPYC, Intel Xeon).", "levels of the glass in our DFT code, once with HSE06 and twice with dielectric-dependent PBE0, 6 runs (98 atoms): 335 to 746 s each on 16 vCPUs (AMD EPYC, Intel Xeon).", "melt and quench of the insulator on the channel with PET-MAD, 10 runs (283 atoms): 900 to 1,745 s each on 16 vCPUs (AMD EPYC, Intel Xeon).", "r²SCAN relaxation of the stack in our DFT code, 10 runs (373 atoms): 430 to 2,087 s each on 16 vCPUs (AMD EPYC, Intel Xeon)."]}